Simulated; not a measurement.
{"formula": "GaVSe3", "space_group": "P2_1/m", "property": "magnetic ordering temperature, exchange couplings and magnons", "method": {"name": "r²SCAN+rVV10 fit to collinear orders' energies, with a classical Monte Carlo", "program": "The DFT code and UppASD 6.0.2", "known_error": "On insulators in our tests, it came within a quarter of the measured ordering temperature for 8 of 17, and was mostly too high."}, "notes": ["The couplings are from the energies of collinear orders, with the relaxed crystal held. 15 runs were made, in cells of up to 20 atoms. The k-meshes have 40 to 80 points.", "The Curie–Weiss temperature is much rougher than an ordering temperature, and can have the wrong sign where couplings compete.", "A coupling's neighbours are the number of such pairs that an atom of its first site has, on average.", "With the same couplings, quantum spins S would have mean-field and Curie–Weiss temperatures (S + 1)/S times as large as these classical ones.", "The remaining notes are on the crystal's structure and ground state.", "Without a U, the gap in r²SCAN+rVV10 of a compound with moments on an open d shell can be several times too narrow.", "r²SCAN+rVV10 can choose the wrong magnetic order, or give one to a crystal that really has none."], "caution": "Some of these results are doubtful; see the notes after them.", "structure": {"cell": {"a": 6.265, "b": 3.747, "c": 9.885, "beta": 96.38}, "sites": [["Ga", "2e", 0.0127, 0.25, 0.2729], ["V", "2e", 0.4714, 0.25, 0.863], ["Se", "2e", 0.1694, 0.25, 0.6437], ["Se", "2e", 0.3857, 0.25, 0.2811], ["Se", "2e", 0.7633, 0.25, 0.0454]], "relaxed_in": "r²SCAN+rVV10", "starting_structure": "a calculated one from the Alexandria database"}, "values": {"neel_temperature_K": null, "mean_field_temperature_K": 999, "curie_weiss_temperature_K": 976, "model_keeps_the_order": true, "magnon_bandwidth_meV": 402, "fastest_magnon_speed_km_per_s": 11, "mean_spins_with_what_they_induce_μB": {"V": 2.0}, "chief_couplings": [{"pair": "V–V", "distance_Å": 3.28, "neighbours": 2, "spins": "parallel", "J_meV": 99.3}, {"pair": "V–V", "distance_Å": 3.75, "neighbours": 2, "spins": "parallel", "J_meV": 28.3}, {"pair": "V–V", "distance_Å": 6.27, "neighbours": 2, "spins": "opposed", "J_meV": 3.4}, {"pair": "V–V", "distance_Å": 7.02, "neighbours": 2, "spins": "opposed", "J_meV": 1.1}, {"pair": "V–V", "distance_Å": 7.3, "neighbours": 4, "spins": "opposed", "J_meV": -3.0}]}, "ground_state": {"method": "r²SCAN+rVV10", "program": "dft", "energy_above_hull_meV_per_atom": 74, "magnetic_order": "antiferromagnetic"}, "notes_on_the_results": {"notes": ["They are fitted to E = −Σ J e·e over pairs of unit vectors, so a positive J favours parallel spins. There are 6 couplings, out to 7.5 Å, which take in those of longer bonds. Of the couplings, 1 is too small to tell from none, and taken as none. The fit has no separate term for 2 bonds within that reach, the shortest at 6.23 Å, so their couplings are either missing or taken in by others. The model lacks a coupling between spins two steps apart along a row of neighbours, at 7.5 Å, which no order in a merely doubled cell can show. The fit misses the energies by 0.25 meV per spin, where those energies span 200 meV per spin.", "All of one atom's couplings add up to: V +258 meV. In such a sum each counts as positive where it favours this order. In the model, parallel spins lie 3.0 meV per spin above this order, with the structure held.", "In the model this order is stable against every small turn, so no spiral, canting or other order lies lower. But the coupling that the model lacks, two steps along a row, can turn such an order into a spiral, and usually lowers the ordering temperature. So a spiral isn't ruled out for the crystal.", "In a classical Monte Carlo (UppASD) it orders at 129 K, against 999 K in mean field. Its couplings of over a twentieth of the strongest join the spins only into chains. The Monte Carlo's figure then rests on what little holds the order together, and on the shape of the sample that was simulated, so it isn't given as a value. Whether and where the real crystal orders would also depend on quantum fluctuations and on the anisotropy, which is left out.", "The magnons are from linear spin-wave theory without anisotropy. The long waves' speed in the slowest direction couldn't be settled.", "The remaining notes are on the crystal's structure and ground state.", "Another structure of this formula, one built by analogy with a form of GaCrSe₃, in space group Pnma, lies 42 meV per atom below the crystal."]}, "run_times": {"this_property": ["r²SCAN+rVV10 single point, 15 runs (spin-polarised): from 8 s (10 atoms, 80 k-points) to 42 s (20 atoms, 48 k-points) on 16 vCPUs, summing to 4.4 min.", "UppASD, classical Heisenberg Monte Carlo temperature scan with the model's ground state and spin waves (4 spins and 24 couplings per cell, supercells of some thousands of spins): 32 s on 16 vCPUs (AMD EPYC).", "Together these used 79 vCPU-minutes."]}}